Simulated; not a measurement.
{"formula": "V4CrRu5", "space_group": "P4/mmm", "property": "plasma frequency and Fermi velocity", "method": {"name": "r²SCAN", "program": "The DFT code and BoltzTraP2 26.3.1", "known_error": "In our tests on 28 metals, its plasma frequencies missed the measured ones by 13% in the median and were mostly too high, most of all in the magnets Fe and FeSn, at 1.7 and 2.6 times the measured."}, "notes": ["BoltzTraP2 interpolated the bands from 10074 irreducible k-points. The sums over the Fermi surface are at 300 K, without spin–orbit coupling. The plasma frequency is Drude's, unscreened. All electrons are taken to have one mean free path λ, which isn't calculated. Correlations that make electrons heavier are left out.", "These are the figures of the magnetic order that is given, and can change much with that order.", "The remaining notes are on the crystal's structure and ground state.", "r²SCAN puts the magnetic metals Cr, Fe and Co too low in energy beside many of their compounds, so one that has been made can seem unstable, most of all where that element is among its competing phases.", "r²SCAN can give a metal moments that are too large, or that the real one lacks, and can choose the wrong order."], "structure": {"cell": {"a": 2.992, "c": 15.144}, "sites": [["V", "2g", 0, 0, 0.1977], ["V", "2g", 0, 0, 0.3999], ["Cr", "1a", 0, 0, 0], ["Ru", "1d", 0.5, 0.5, 0.5], ["Ru", "2h", 0.5, 0.5, 0.1137], ["Ru", "2h", 0.5, 0.5, 0.3037]], "relaxed_in": "r²SCAN", "starting_structure": "a calculated one from the Alexandria database"}, "values": {"plasma_frequency_eV": 3.07, "rms_fermi_velocity_1e5_m_per_s": 2.42, "resistivity_times_mean_free_path_1e-16_ohm_m2": 14.9, "lowest_plasma_frequency_eV": 1.71, "highest_plasma_frequency_eV": 3.56, "resistivity_times_mean_free_path_along_best_axis_1e-16_ohm_m2": 11.2, "resistivity_times_mean_free_path_along_worst_axis_1e-16_ohm_m2": 44.1, "spin_polarisation_of_current_percent": 15}, "ground_state": {"method": "r²SCAN", "program": "dft", "energy_above_hull_meV_per_atom": 37, "magnetic_order": "ferrimagnetic"}, "notes_on_the_results": {"notes": ["The plasma frequency is 3.56 eV in the ab plane and 1.71 along c, with a root mean square of 3.07.", "The resistivity times λ is 11.2 × 10⁻¹⁶ Ω m² in the ab plane and 44.1 along c, with a harmonic mean of 14.9.", "The mean plasma frequency is 2.33 eV for the majority spin and 2.00 eV for the minority spin, which add in squares. In these sums the two spins have 0.52 and 0.31 states per eV and atom, with root-mean-square velocities of 2.32 and 2.59 × 10⁵ m/s. With one relaxation time, the current's spin polarisation is 15%, in favour of the majority spin.", "The remaining notes are on the crystal's structure and ground state.", "Against the structure on which the magnetic orders were first compared, the lowest one's relaxation shifts atoms by up to 0.07 Å."]}, "run_times": {"this_property": ["r²SCAN single point with band energies, 71 runs (20 atoms, 324 k-points, spin-polarised): from 27 s (bands at 35 k-points) to 3.2 min (bands at 160 k-points) on 16 vCPUs, summing to 1.7 h.", "BoltzTraP2, band interpolation and Boltzmann transport, 5 runs (20 atoms, 34 bands): from 5 s (35 irreducible k-points) to 26 s (1,300 irreducible k-points) on 4 vCPUs (AMD EPYC), summing to 53 s.", "BoltzTraP2, band interpolation and Boltzmann transport, 2 runs (20 atoms, 34 bands): 2.4 min (3,582 irreducible k-points) and 20 min (10,074 irreducible k-points) on 32 vCPUs (AMD EPYC).", "Together these used 39 vCPU-hours."]}}